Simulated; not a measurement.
{"formula": "K2ReBr6", "space_group": "C2/m", "property": "magnetic ground state among collinear orders", "method": {"name": "r²SCAN+rVV10", "program": "dft", "known_error": "On insulators without a U in our tests, it told rightly whether a magnet has a net moment or is an antiferromagnet in 124 of 135, missed measured ordered moments by 0.4 μB on average, and gave an order to 9 of 22 that really have none. Its competing phases and elements may have used any of our builds. Put on one zero, their energies agreed within 0.13 meV per atom in nine of ten, but about one magnetic run in fifty ended in another state."}, "notes": ["The moments are spins alone, and a site's is that within a sphere whose radius is about 0.4 of its atom's shortest bond. That holds only a third to three quarters of a 4d or 5d ion's spin.", "A label such as Br1 counts that element's sites, in the structure's order.", "The values with spin–orbit coupling rest on a further run, with no atom moved and the spins started along c. All the others leave it out.", "Without a U, the gap in r²SCAN+rVV10 of a compound with moments on an open d shell can be several times too narrow.", "With spin–orbit coupling a gap in r²SCAN+rVV10 is usually too narrow, so it needn't be nearer the real one than the gap without.", "The magnetic orders were compared without spin–orbit coupling, which is strong on Re, and can change which is lowest."], "caution": "Some of these results are doubtful; see the notes after them.", "structure": {"cell": {"a": 12.493, "b": 7.272, "c": 7.436, "beta": 126.03}, "sites": [["K", "4i", 0.2483, 0, 0.7467], ["Re", "2a", 0, 0, 0], ["Br", "4i", 0.2455, 0, 0.2988], ["Br", "8j", 0.0291, 0.2435, 0.7913]], "relaxed_in": "r²SCAN+rVV10", "starting_structure": "a calculated one from the Open Quantum Materials Database"}, "values": {"magnetic_order": "antiferromagnetic", "kind_of_order_is_decided_in_this_method": true, "net_moment_μB_per_formula_unit": 0.0, "site_moments_μB": {"Re": [1.97, -1.97], "Br1": [0.03, -0.03], "Br2": [0.04, -0.04]}, "with_spin_orbit": {"sizes_of_spin_moments_μB": {"Re": 1.92}}, "without_it_on_the_same_k_points": {"sizes_of_spin_moments_μB": {"Re": 1.97}}, "list_of_orders": [{"order": "the ground state's order (spins opposed in all of the Re–Re pairs at 7.23 Å, 2/3 at 7.27 Å and none at 7.44 Å)", "energy_meV_per_magnetic_atom": -15.5}, {"order": "spins opposed in half of the Re–Re pairs at 7.23 Å, 2/3 at 7.27 Å and all at 7.44 Å", "energy_meV_per_magnetic_atom": -15.4}, {"order": "spins opposed in half of the Re–Re pairs at 7.23 Å, 2/3 at 7.27 Å and none at 7.44 Å", "energy_meV_per_magnetic_atom": -12.6}, {"order": "spins opposed in none of the Re–Re pairs at 7.23 Å, 2/3 at 7.27 Å and all at 7.44 Å", "energy_meV_per_magnetic_atom": -11.1}, {"order": "parallel spins", "energy_meV_per_magnetic_atom": 0}]}, "ground_state": {"method": "r²SCAN+rVV10", "program": "dft", "energy_above_hull_meV_per_atom": 0}, "notes_on_the_results": {"notes": ["By their coarse meshes of k-points, the list's energies can be several meV off.", "Spins are opposed in all of the Re–Re pairs at 7.23 Å and in 2/3 at 7.27 Å. The spins form alternating (100) layers, 5.1 Å apart. With its spins parallel, the net moment is 3.00 μB per formula unit, which counts the spin outside the spheres too.", "This is the lowest state found from seven collinear starts. The list's distances and energies, per Re, are from rougher runs with fewer k-points, on the structure relaxed from parallel spins. With the full k-points, and relaxed only where that promised a gain, this state lies 15.5 meV per Re below parallel spins. Relaxing this order promised next to no gain, so its structure is the one to which the parallel start relaxed. The list leaves out further states, from −10.1 up."]}}